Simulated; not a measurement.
{"formula": "Y3NiRh2In3", "space_group": "P-62m", "property": "electric field gradients and quadrupole couplings", "method": {"name": "r²SCAN", "program": "our DFT code", "known_error": "In our tests on 74 crystals, 83 quadrupole couplings of various elements lay typically 10% from the measured ones, and within 25% four times in five, though small ones can be far off."}, "notes": ["The gradients are for atoms at rest. Vzz is the tensor's principal value of largest size. A coupling is the size of eQVzz/h, for the isotope's tabulated quadrupole moment Q (Stone, IAEA, INDC(NDS)-0833, 2021).", "Spin–orbit coupling is left out, which can move the gradients at and beside In. In our tests it moved some heavy elements' by next to nothing, and Bi's in Bi₂Se₃ by over half.", "The gradient at Ni is less sure than the known error says. In our repeats of gradients over 0.3 × 10²¹ V/m² that passed our other checks, our DFT code's and VASP's sizes differed by over a quarter at 17 of 48 sites of Ni and 12 of 44 of Ir, against 4% of all others."], "caution": "Some of these results are doubtful; see the notes after them.", "structure": {"cell": {"a": 7.49, "c": 3.82}, "sites": [["Y", "3f", 0.4109, 0, 0], ["Ni", "1a", 0, 0, 0], ["Rh", "2d", "1/3", "2/3", 0.5], ["In", "3g", 0.7521, 0, 0.5]], "relaxed_in": "r²SCAN", "starting_structure": "a calculated one from the Open Quantum Materials Database"}, "values": {"sites": {"Y": {"Vzz_1e21_V_per_m2": -3.43, "asymmetry": 0.8}, "Ni": {"Vzz_1e21_V_per_m2": 2.28, "asymmetry": 0.0, "isotope": "61Ni", "quadrupole_coupling_size_MHz": 8.95, "highest_NQR_line_MHz": 4.47}, "Rh": {"Vzz_1e21_V_per_m2": 11.7, "asymmetry": 0.0}, "In": {"Vzz_1e21_V_per_m2": 1.59, "asymmetry": 0.67, "Vzz_axis": "along c", "isotope": "115In", "quadrupole_coupling_size_MHz": 29.7, "highest_NQR_line_MHz": 4.77}}}, "ground_state": {"method": "r²SCAN", "program": "our DFT code", "energy_above_hull_meV_per_atom": 0, "magnetic_order": "none"}, "notes_on_the_results": {"notes": ["By Löwdin's projections, In's p orbital along the axis of Vzz holds 0.80 electrons, and the two across it 0.79 each on average. These counts move charge from anions to cations, so they compare only between sites with like neighbours, and to about 0.03 electron. In our tests an imbalance of under 0.2 electron followed the gradient poorly.", "At Y, Ni and Rh, a coarser mesh of k-points may change the gradient by up to a quarter, or by 0.04 × 10²¹ V/m² where it is small.", "Where the asymmetry is near 1, Vzz's sign and axis say little."]}, "run_times": {"this_property": ["Our DFT code, r²SCAN single point with electric field gradients (9 atoms, 2,541 k-points): 23 s on 16 vCPUs (AMD EPYC).", "Our DFT code, r²SCAN single point with electric field gradients (9 atoms, 1,377 k-points): 41 s on 4 vCPUs (AMD EPYC).", "Our DFT code, r²SCAN single point (9 atoms, 637 k-points): 32 s on 4 vCPUs (AMD EPYC).", "Together these used 11 vCPU-minutes."]}}